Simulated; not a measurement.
{"formula": "Ba(IO3)2·H2O", "space_group": "C2/c", "property": "relaxed structure and ground state", "method": {"name": "vdW-DF2", "program": "VASP 6.6.1", "in_general": "The crystal is relaxed with density functional theory in VASP, a plane-wave PAW code, using vdW-DF2, a nonlocal van der Waals functional, with spin. DFT starts from a learned potential's guess (PET-MAD or PET-OMat) where that lies near the starting structure, and from the starting structure too where the guess goes far. A few collinear magnetic orders are tried wherever a moment survives, and the relaxation keeps the starting symmetry unless such an order lowers it. All this is at 0 K, for perfectly ordered crystals, without zero-point energy, spin–orbit coupling or a Hubbard U. VASP gives the energies, forces and stresses, and our own optimiser moves the atoms and the cell, with the stress corrected for the finite cutoff."}, "structure": {"cell": {"a": 13.575, "b": 8.234, "c": 9.213, "beta": 131.18}, "sites": [["Ba", "4e", 0, 0.1422, 0.25], ["H", "8f", 0.0325, 0.2605, 0.8608], ["I", "8f", 0.1879, 0.4671, 0.6975], ["O", "4e", 0, 0.8079, 0.25], ["O", "8f", 0.0889, 0.3418, 0.0936], ["O", "8f", 0.145, 0.0501, 0.6325], ["O", "8f", 0.1851, 0.4077, 0.5005]], "relaxed_in": "vdW-DF2", "starting_structure": "a measured one from the Crystallography Open Database", "before_relaxation": {"space_group": "C2/c", "cell": {"a": 13.169, "b": 7.987, "c": 9.048, "beta": 131.23}, "sites": [["Ba", "4e", 0, 0.1412, 0.25], ["H", "8f", 0.0321, 0.26, 0.8604], ["I", "8f", 0.1882, 0.4663, 0.6974], ["O", "4e", 0, 0.8015, 0.25], ["O", "8f", 0.0892, 0.343, 0.0969], ["O", "8f", 0.145, 0.0503, 0.6326], ["O", "8f", 0.1864, 0.4098, 0.5028]]}}, "values": {"volume_Å3_per_atom": 16.15, "density_g_per_cm3": 4.33, "formation_energy_eV_per_atom": -1.146, "band_gap_eV": 3.53, "least_direct_gap_eV": 3.59, "magnetic_order": "none"}, "measured": ["Measured at an unlisted temperature: a = 13.169 Å, b = 7.987 Å, c = 9.048 Å and β = 131.23° (Kellersohn et al., Acta Crystallographica B, 1992; COD 2100756). The relaxed volume is 8.3% larger. In the measured cell, the relaxed fractional coordinates put every atom within 0.06 Å of its measured place."], "notes_on_the_results": {"notes": ["Relaxed Ba(IO₃)₂·H₂O: space group C2/c, 24 atoms in the primitive cell, 16.15 Å³ per atom, 4.33 g/cm³", "Neighbours: Ba has 11 O at 2.75 to 3.28 Å. H has 1 O at 0.98 Å, and faces 1 O at 1.86 Å (O–H···O 165°). I has 3 O (1 at 1.84, 1 at 1.86 and 1 at 1.87 Å) [IO₃ trigonal pyramid]. O1 has 2 H at 0.98 Å (110° apart) and 1 Ba at 2.75 Å. O2 has 1 H at 1.86 Å on another atom, 1 I at 1.87 Å and 1 Ba at 2.92 Å. O3 has 1 I at 1.84 Å and 2 Ba at 2.78 and 3.22 Å. O4 has 1 I at 1.86 Å and 2 Ba at 2.96 and 3.28 Å.", "Formation energy: −1.146 eV per atom, from bcc Ba (space group Im-3m), H₂ molecules, solid I₂ (space group Cmce) and O₂ molecules.", "Magnetism: no moments survive from a start with parallel spins.", "Band gap (vdW-DF2): 3.53 eV, indirect, from a point near k = (0, 0.5, 0) to the zone-boundary point k = (0.5, 0.5, 0). The least direct gap is 3.59 eV, at a point near k = (0.39, 0.5, 0). Here k is in the reciprocal axes of the conventional cell."]}, "run_times": {"this_calculation": ["VASP, vdW-DF2 single point, 2 runs (24 atoms): 2.2 min (16 k-points, spin-polarised, light settings) and 4.7 min (60 k-points) on 32 vCPUs.", "The learned potential PET-OMat, finite-difference Hessian to precondition DFT's relaxation (24 atoms): 9 s on 4 vCPUs (Intel Xeon).", "VASP, vdW-DF2 relaxation (24 atoms, 16 k-points, 7 steps): 41 min on 32 vCPUs (AMD EPYC).", "VASP, vdW-DF2 single point with band energies (24 atoms, 3×3×3 k-mesh, bands at 107 k-points): 9.6 min on 32 vCPUs (AMD EPYC).", "Together these used 30 vCPU-hours."]}}